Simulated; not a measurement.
{"reaction": "In(OEt)3 + HF → InF(OEt)2 + EtOH", "what": "Exchange of OEt in triethoxoindium with HF, in the gas", "ligands": {"OEt": "ethoxo"}, "about": "Each species is calculated as one uncharged molecule in vacuum, in its lowest form found, whatever its form in a real solid, liquid or vapour. Molecules are chosen to fill series, and some have never been made.", "series": ["Exchange of OEt in M(OEt)3 with HF, in the gas", "Exchange of X in InX3 with HF, in the gas", "Exchange of OEt in In(OEt)3 with a co-reactant, in the gas"], "method": {"program": "The DFT code, in Gaussian basis sets, with all electrons and scalar relativity (X2C).", "structures": "Shapes, conformers and spins were searched with the learned potential OrbMol-v2. The lowest few of each spin were then relaxed in PBE0-D3(BJ), which also gave the harmonic vibrations. That used x2c-TZVPPall on C and H, and the energies' basis on other atoms.", "energies": "Single points on those structures, each with a search for lower electronic states, in x2c-TZVPPall (quadruple zeta from K on) with added diffuse functions, and with no counterpoise correction. Open shells are unrestricted, and so is a singlet where that lowers it. Each species has the spin that is lowest in ωB97M-V, which is the main method. ωB97M(2) is a double hybrid.", "CCSD(T)": "On restricted Hartree–Fock orbitals, in x2c-TZVPPall, plus MP2's change on going to x2c-QZVPPall with added diffuse functions. Hf to Hg instead have cc-pwCVTZ-PP and cc-pwCVQZ-PP, with core potentials. The valence is correlated, with any shells just under it, and the rest is frozen. It isn't extrapolated to a complete basis.", "thermal_terms": "An ideal gas at 1 bar, of rigid rotors with PBE0-D3(BJ)'s unscaled harmonic vibrations. The entropy of modes under about 100 cm⁻¹ is damped by Grimme's formula. Only one conformer counts, so entropies and free energies of floppy molecules are rough. All the methods share these terms, and the spin–orbit shift.", "charges_and_bond_orders": "Intrinsic charges and spin populations come from the DFT code's own form of intrinsic atomic orbitals, and bond orders are Wiberg–Mayer indices in similar orbitals.", "spin_orbit_coupling": "Its shift is that of self-consistent two-component PBE0, in a triple-zeta basis with spin–orbit core potentials on heavy atoms. A light degenerate radical has its first-order lowering instead, and a free F, Cl or Br atom has its hydride's shift plus that lowering (an atom's from the DFT code's built-in PBE atom)."}, "check_against_measurements": "This reaction counts as unchecked, as the check had too few cases like it. On 30 measured exchange enthalpies (nearly all the mean, per ligand, of replacing all of a centre's halides, methyls or hydrides with HF or water), ωB97M-V is off by a mean of 5 kJ/mol (11%), and passes the marks that were set beforehand.", "check_of_the_search": "Of 139 random reactions that were searched again, with 2.5 times the effort and other random starts, 0 of 263 species and 2 of 32 saddles came out over 4 kJ/mol lower. The largest fall in a barrier was 41 kJ/mol (13%). The reaction enthalpies moved by a mean of 0.1 kJ/mol (0.04%). That leaves out 1 whose repeat hadn't ended.", "products_less_reactants": {"enthalpy_at_298_K_kJ_per_mol": {"ωB97M-V": -31.1, "PBE0-D3(BJ)": -29.5, "r²SCAN-D4": -32.8, "ωB97M(2)": -27.6, "CCSD(T)": -21.4}, "agreement": "The 5 values agree on its sign. They span 11 kJ/mol, or 37% of ωB97M-V's.", "its_parts_kJ_per_mol": {"ωB97M-V electronic energy": -34.6, "spin–orbit shift": 0.1, "PBE0-D3(BJ) zero-point energy": 7.0, "heating to 298 K": -3.6}, "PBE0-D3(BJ)_entropy_at_298_K_J_per_mol_K": 28, "ωB97M-V_Gibbs_energy_at_1_bar_kJ_per_mol": {"298 K": -40, "500 K": -47, "700 K": -54}, "D3(BJ)_dispersion's_part_of_PBE0's_value_kJ_per_mol": 7.8}, "barrier": {"path": "One step, in the reactant's spin, in which one molecule of the co-reactant binds to the centre, and passes a hydrogen to the leaving ligand's donor atom. No other mechanism was searched, and one may be faster. Any complex of the two reactants isn't calculated here. Where a Lewis acid meets a base such as NH3 or H2O, the barrier from their complex can be higher by 100 kJ/mol or more.", "no_result": "In 32 tries the learned potential OrbMol-v2 found no saddle point that joins these reactants and products. That doesn't show that there is none."}, "species": [{"species": "In(OEt)3", "name": "triethoxoindium", "formula": "C6H15InO3", "spin": "singlet", "starts_relaxed": {"by the learned potential": 56, "by DFT, until clearly higher": 3}, "in_PBE0-D3(BJ)": {"bonds_to_the_centre": [{"ligand": "OEt", "count": 3, "distances_Å": {"In–O": 1.979}, "bond_order": 0.78, "relaxed_force_constant_N_per_m": 288, "ligand's_intrinsic_charge_e": -0.44}], "angles_degrees": {"O–In–O": [120]}, "centre's_charge_e": {"intrinsic": 1.32, "Bader": 1.82}, "dipole_moment_D": 0.14, "highest_filled_level_eV": -7.54, "orbital_gap_eV": 5.98, "zero_point_energy_kJ_per_mol": 549.7, "entropy_at_298_K_J_per_mol_K": 520, "strongest_harmonic_infrared_bands_[cm⁻¹,km/mol]": [[553, 148], [1101, 196], [1133, 453], [2995, 241], [3103, 91]], "atoms_Å": "In 0.000 0.000 0.000; C -1.530 -0.764 2.844; C -2.329 -0.960 1.574; O -1.907 -0.133 0.514; H -1.575 0.279 3.167; H -0.482 -1.043 2.693; H -1.920 -1.387 3.653; H -3.381 -0.716 1.759; H -2.294 -2.017 1.279; C -1.462 1.303 -2.685; C -0.367 2.125 -2.042; O 0.571 1.347 -1.333; H -1.035 0.556 -3.358; H -2.065 0.793 -1.926; H -2.137 1.936 -3.265; H 0.196 2.661 -2.815; H -0.814 2.885 -1.388; C 3.275 0.233 0.635; C 2.697 -1.155 0.462; O 1.329 -1.235 0.790; H 4.345 0.241 0.417; H 3.133 0.580 1.661; H 2.796 0.943 -0.048; H 3.216 -1.857 1.125; H 2.873 -1.501 -0.566"}}, {"species": "HF", "name": "hydrogen fluoride", "formula": "HF", "smiles": "F", "spin": "singlet"}, {"species": "InF(OEt)2", "name": "diethoxofluoroindium", "formula": "C4H10FInO2", "spin": "singlet", "starts_relaxed": {"by the learned potential": 36, "by DFT, until clearly higher": 3}, "in_PBE0-D3(BJ)": {"bonds_to_the_centre": [{"ligand": "F", "count": 1, "distances_Å": {"In–F": 1.962}, "bond_order": 0.58, "relaxed_force_constant_N_per_m": 301, "ligand's_intrinsic_charge_e": -0.62}, {"ligand": "OEt", "count": 2, "distances_Å": {"In–O": 1.961}, "bond_order": 0.83, "relaxed_force_constant_N_per_m": 309, "ligand's_intrinsic_charge_e": -0.41}], "angles_degrees": {"F–In–O": [117], "O–In–O": [127]}, "centre's_charge_e": {"intrinsic": 1.45, "Bader": 1.88}, "dipole_moment_D": 0.73, "highest_filled_level_eV": -7.88, "orbital_gap_eV": 5.84, "zero_point_energy_kJ_per_mol": 371.1, "entropy_at_298_K_J_per_mol_K": 451, "strongest_harmonic_infrared_bands_[cm⁻¹,km/mol]": [[567, 79], [1099, 165], [1122, 190], [3010, 132], [3105, 66]], "atoms_Å": "In 0.000 0.000 0.000; F -1.726 0.559 -0.746; C 0.809 0.411 -3.209; C 0.963 -0.966 -2.603; O 1.225 -0.934 -1.214; H 1.694 1.018 -3.011; H 0.672 0.348 -4.291; H -0.072 0.918 -2.801; H 1.818 -1.480 -3.057; H 0.073 -1.569 -2.819; C -0.781 2.532 2.028; C -0.614 1.157 2.634; O 0.280 0.335 1.911; H 0.187 3.029 1.933; H -1.250 2.467 1.040; H -1.427 3.157 2.649; H -0.193 1.243 3.642; H -1.594 0.675 2.735"}}, {"species": "EtOH", "name": "ethanol", "formula": "C2H6O", "smiles": "CCO", "spin": "singlet"}], "run_times": ["search over shapes, conformers and spins, with the learned potential OrbMol-v2, 4 runs (2 to 25 atoms): 10 to 243 s each on 4 vCPUs (AMD EPYC).", "PBE0-D3(BJ) relaxations and vibrations, in the DFT code (25 atoms): 238 s on 16 vCPUs (AMD EPYC).", "single points in four functionals, with PBE0's charges and bond orders, in the DFT code (25 atoms): 125 s on 16 vCPUs (AMD EPYC).", "PBE0-D3(BJ) relaxations and vibrations, in the DFT code, 2 runs (2 to 9 atoms): 4 to 13 s each on 4 vCPUs (AMD EPYC).", "single points in four functionals, with PBE0's charges and bond orders, in the DFT code, 2 runs (2 to 9 atoms): 9 to 28 s each on 4 vCPUs (AMD EPYC).", "PBE0-D3(BJ) relaxations and vibrations, in the DFT code (18 atoms): 257 s on 8 vCPUs (AMD EPYC).", "single points in four functionals, with PBE0's charges and bond orders, in the DFT code (18 atoms): 101 s on 8 vCPUs (AMD EPYC).", "PBE0 single points without and with spin–orbit coupling, in the DFT code, 2 runs (18 to 25 atoms): 12 to 18 s each on 8 vCPUs (AMD EPYC).", "CCSD(T) in a triple-zeta basis, and MP2 in a quadruple-zeta one, in the DFT code (25 atoms): 28 s on one H200.", "PBE0 single points without and with spin–orbit coupling, in the DFT code, 2 runs (2 to 9 atoms): 3 to 4 s each on 4 vCPUs (AMD EPYC).", "CCSD(T) in a triple-zeta basis, and MP2 in a quadruple-zeta one, in the DFT code (2 atoms): 3 s on 4 vCPUs (AMD EPYC).", "CCSD(T) in a triple-zeta basis, and MP2 in a quadruple-zeta one, in the DFT code (18 atoms): 374 s on 16 vCPUs (AMD EPYC).", "CCSD(T) in a triple-zeta basis, and MP2 in a quadruple-zeta one, in the DFT code (9 atoms): 7 s on 8 vCPUs (AMD EPYC).", "search for the saddle point, with the learned potential OrbMol-v2 (27 atoms): 1,109 s on 4 vCPUs (AMD EPYC)."]}